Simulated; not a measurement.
{"formula": "Rb2U2O7", "space_group": "P2_1/c", "property": "relaxed structure and formation energy", "method": {"name": "r²SCAN", "program": "dft", "known_error": "On compounds of Pa to Cm in our tests, with or without rVV10, it missed over 50 measured formation enthalpies by 0.07 to 0.08 eV per atom and 147 volumes by 2.2% on average."}, "notes": ["A learned potential took the relaxation's first steps, and DFT finished it. No distortion of lower symmetry was looked for, except any that an order of spins or orbitals brings, so the crystal may be unstable against one.", "The values with spin–orbit coupling rest on a further run, with no atom moved. All the others leave it out. With Pa to Cm we haven't tested the coupling's effect on the formation energy against measurement, and it can differ much between functionals and between programs.", "The hull is built from a list of measured and predicted phases of these elements, in the same method. Most of those were relaxed by a learned potential and then loosely by DFT, which in a few left the potential's cell as it was.", "In our tests the cohesive energies of Th to Cm missed by up to 1 eV per atom.", "A label such as O1 counts that element's sites, in the structure's order.", "The formation energy is relative to bcc Rb, α-U and O₂ molecules.", "A real form can lie above another if it is made at high pressure or temperature. DFT can also misrank two forms, as r²SCAN puts rutile above anatase, and hcp Co above bcc.", "Uranium has no stable isotope, so this crystal is radioactive.", "Where empty 5f levels set the gap, that in r²SCAN can be far narrower than a hybrid functional's, and we haven't tested it against measurement.", "With spin–orbit coupling a gap in r²SCAN is usually too narrow, so it needn't be nearer the real one than the gap without."], "structure": {"cell": {"a": 7.382, "b": 8.045, "c": 6.99, "beta": 108.72}, "sites": [["Rb", "4e", 0.4932, 0.1195, 0.2268], ["U", "4e", 0.0067, 0.6217, 0.7776], ["O", "2a", 0, 0, 0], ["O", "4e", 0.0153, 0.6387, 0.1092], ["O", "4e", 0.2587, 0.1371, 0.8087], ["O", "4e", 0.2729, 0.6193, 0.8665]], "relaxed_in": "r²SCAN", "before_relaxation": {"source": "a measured one from the Crystallography Open Database", "space_group": "P2_1/c", "cell": {"a": 7.323, "b": 8.004, "c": 6.95, "beta": 108.81}, "sites": [["Rb", "4e", 0.4929, 0.1173, 0.228], ["U", "4e", 0.0061, 0.624, 0.7764], ["O", "2a", 0, 0, 0], ["O", "4e", 0.0145, 0.6385, 0.1074], ["O", "4e", 0.2602, 0.1343, 0.8096], ["O", "4e", 0.2732, 0.619, 0.8623]]}}, "values": {"formation_energy_eV_per_atom": -3.053, "energy_above_hull_meV_per_atom": 12, "cohesive_energy_eV_per_atom": 5.99, "band_gap_eV": 2.09, "gap_is_direct": true, "least_direct_gap_eV": 2.09, "density_g_per_cm3": 6.41, "volume_Å3_per_atom": 17.87, "magnetic_order": "none", "formation_energy_with_spin_orbit_eV_per_atom": -3.084, "band_gap_with_spin_orbit_eV": 1.59, "least_direct_gap_with_spin_orbit_eV": 1.59, "dimensions_of_bonding": 3, "is_polar": false, "nearest_neighbours_Å": {"U–O": 1.86, "Rb–O": 2.79}, "neighbours": {"Rb": "6 O at 2.79 to 2.92 Å [RbO₆ octahedron, angles 83 to 99°; 1 more O at 3.44 Å]", "U": "6 O (2 at 1.86 and 4 at 2.16 to 2.30 Å, the nearest two 177° apart) [UO₆ octahedron, uneven bonds, angles 72 to 118°]", "O1": "2 U at 2.16 Å (180° apart)", "O2": "3 U (1 at 2.26, 1 at 2.27 and 1 at 2.30 Å)", "O3": "1 U at 1.86 Å and 3 Rb (1 at 2.79, 1 at 2.82 and 1 at 2.88 Å)", "O4": "1 U at 1.86 Å and 3 Rb (1 at 2.81, 1 at 2.88 and 1 at 2.92 Å)"}, "shortest_distances_of_other_pairs_Å": {"U–U": 3.7, "Rb–Rb": 3.74}, "lowest_mixture_of_other_formulas": [{"formula": "Rb8U9O31", "space_group": "Pbcn", "share_of_atoms": 0.873, "formation_energy_eV_per_atom": -3.068, "structure_is_from": "the Materials Project"}, {"formula": "Rb2UO4", "space_group": "I4/mmm", "share_of_atoms": 0.127, "formation_energy_eV_per_atom": -2.842, "structure_is_from": "the Materials Project"}], "energy_above_that_mixture_meV_per_atom": -13}, "measured": ["Measured at an unlisted temperature: a = 7.323 Å, b = 8.004 Å, c = 6.950 Å and β = 108.81° (Yagoubi et al., Journal of Solid State Chemistry 178, 3218, 2005; COD 1529012). The relaxed volume is 2.0% larger. In the measured cell, the relaxed fractional coordinates put every atom within 0.03 Å of its measured place.", "Measured on Rb2U2O7 (phase not stated): formation enthalpy -3232 kJ/mol (298.15 K, solution calorimetry).", "Measured on Rb2U2O7 (phase not stated): formation enthalpy -3.0452 eV/atom (298.15 K, solution calorimetry).", "Measured: volume 17.53 Å³/atom (diffraction)."], "notes_on_the_results": {"notes": ["Through its 6 O, U shares an edge with 1 U, and corners with 5 U (U–O–U 125 to 180°). That count leaves out Rb.", "The crystal lies 12 meV per atom above another structure of this formula, one built by analogy with a form of Ba₂U₂O₇, in space group Imma. That structure has a formation energy of −3.064 eV per atom and 17.7 Å³ per atom, and is listed with 22 atoms in its primitive cell. On its own mesh of k-points, that structure's gap is 2.1 eV in r²SCAN.", "The relaxed crystal is itself among the listed phases, one from the Materials Project, and the Materials Project or the COD lists a sample in its space group.", "No moments survive from a start with parallel spins.", "The band gap is direct, at Γ."]}, "run_times": {"relaxation_and_ground_state": ["The learned potential PET-OMat, first guess at the structure, which DFT may not use (22 atoms): 8 s on 4 vCPUs (Intel Xeon).", "r²SCAN single point, 2 runs (22 atoms): 23 s (16 k-points) and 78 s (24 k-points, spin-polarised) on 4 vCPUs (AMD EPYC).", "r²SCAN single point (22 atoms, 120 k-points): 37 s on 16 vCPUs (AMD EPYC).", "r²SCAN relaxation (22 atoms, 24 k-points, 7 steps): 40 s on 16 vCPUs (AMD EPYC).", "r²SCAN single point with band energies, 2 runs (22 atoms, 24 k-points): 13 s (bands at 20 k-points) and 21 s (bands at 72 k-points) on 16 vCPUs (AMD EPYC).", "r²SCAN+SOC single point with band energies, 2 runs (22 atoms, 16 k-points): 91 s (bands at 14 k-points) and 14 min (with a search for the band edges over many further k-points) on 16 vCPUs (AMD EPYC).", "Together these used 4.8 vCPU-hours."]}}